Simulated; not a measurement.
{"formula": "Sc2ZrNiIr2Al3", "space_group": "Amm2", "property": "Mössbauer parameters", "of": {"nucleus": "193Ir"}, "method": {"name": "r²SCAN", "program": "dft", "known_error": "These runs use's own PAW data, which differ from the ground state's."}, "notes": ["Spin–orbit coupling is left out, which can move the gradients at and beside Ir. In our tests it moved some heavy elements' by next to nothing, and Bi's in Bi₂Se₃ by over half."], "values": {"sites": {"Ir": {"isomer_shift_mm_per_s": 2.04, "quadrupole_splitting_mm_per_s": 5.03, "Vzz_1e21_V_per_m2": 32.2, "asymmetry": 0.3, "Vzz_axis": "along a"}}}, "structure": {"cell": {"a": 3.595, "b": 12.019, "c": 6.916}, "sites": [["Sc", "4d", 0, 0.203, 0], ["Zr", "2a", 0, 0, 0.3864], ["Ni", "2a", 0, 0, 0.7911], ["Ir", "4e", 0.5, 0.1662, 0.2957], ["Al", "2b", 0.5, 0, 0.036], ["Al", "4e", 0.5, 0.1228, 0.6745]], "relaxed_in": "r²SCAN", "starting_structure": "a calculated one from the Open Quantum Materials Database"}, "ground_state": {"method": "r²SCAN", "program": "dft", "energy_above_hull_meV_per_atom": 60, "magnetic_order": "none"}, "notes_on_the_results": {"notes": ["The parameters are for atoms at rest. Velocities are for the γ ray of 73 keV. The splitting has the sign of eQVzz, for the ground level's tabulated quadrupole moment Q of +751 mb (Stone, IAEA, INDC(NDS)-0833, 2021).", "By Löwdin's projections in the DFT code, Ir's d orbitals hold 8.15 electrons, and dxy + dx²−y² − (dxz + dyz)/2 − dz² is −0.03, with z along the axis of Vzz. These counts move charge from anions to cations, so they compare only between sites with like neighbours, and to about 0.03 electron. A positive imbalance makes Vzz more positive, but uneven p orbitals, which aren't counted, often outweigh it.", "The isomer shift is against Ir metal, from the density at the nucleus by a straight line that is fitted to the measured shifts of 7 sites. So few sites make the known error itself unsure, and five of them are complex ions, which we calculated in salts of our own choice."]}, "run_times": {"this_property": ["r²SCAN single point with electric field gradients (9 atoms, 2,688 k-points): 92 s on 4 vCPUs (Intel Xeon).", "r²SCAN single point with electric field gradients on a coarser k-mesh as a check (9 atoms, 1,248 k-points): 80 s on 4 vCPUs (Intel Xeon).", "r²SCAN single point (9 atoms, 576 k-points): 36 s on 4 vCPUs (AMD EPYC).", "Together these used 14 vCPU-minutes."]}}